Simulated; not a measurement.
{"formula": "Sr2BN2Cl", "space_group": "Pnma", "property": "Seebeck coefficient against doping and temperature", "of": {"carriers": "electrons"}, "method": {"name": "Boltzmann equation at a constant relaxation time, on r²SCAN's bands with spin–orbit coupling", "program": "The DFT code and BoltzTraP2 26.3.1", "known_error": "In our only tests with gaps over 1 eV in r²SCAN, on three oxides and TiCoSb, whose gaps reach 2.2 eV, it fell short of all 14 measured coefficients, typically by a third. Our checks add no k-points between the lines that a note describes, so a value can occasionally be off by several times what they show, above all where many bands cross near an edge, as in a supercell."}, "notes": ["Each mass is that of one parabolic band with as many electrons and the same conductivity or Seebeck coefficient.", "The values without an axis are for grains of all orientations side by side.", "While one sign of carrier conducts, the coefficient depends on how the relaxation time changes with energy, and not on its length. The second set of values has scattering in proportion to the density of states, which in doped crystals missed measurements by more, nearly always falling short, and sometimes had the wrong sign.", "The highest power factor is sought among the dopings of 10¹⁷ to 10²¹ per cm³ that give the coefficient the carriers' own sign, and leave the Fermi level within 0.5 eV of the gap.", "Doping only moves the Fermi level in the static crystal's bands, which is crude at 10²¹ per cm³. Phonon drag and polarons are left out, and whether the crystal can be so doped or so heated isn't calculated.", "The remaining notes are on the crystal's structure and ground state.", "The gap in r²SCAN is typically 20 to 30% too narrow, by our tests."], "caution": "Some of these results are doubtful; see the notes after them.", "values": {"net_doping_per_cm3": [1e+18, 1e+19, 1e+20, 1e+21], "seebeck_coefficient_microvolt_per_K": {"300 K": [-384, -196, -60, null], "600 K": [-475, -280, -111, null], "900 K": [-529, -333, -153, null]}, "seebeck_coefficient_with_scattering_by_density_of_states_microvolt_per_K": {"300 K": [-339, -155, -37, null], "600 K": [-426, -233, -74, null], "900 K": [-477, -282, -106, null]}, "seebeck_coefficient_by_axis_microvolt_per_K": {"a": {"300 K": [-384, -195, -60, null], "600 K": [-474, -279, -111, null], "900 K": [-528, -332, -152, null]}, "b": {"300 K": [-385, -196, -60, null], "600 K": [-475, -280, -112, null], "900 K": [-530, -333, -153, null]}, "c": {"300 K": [-385, -196, -59, null], "600 K": [-474, -280, -110, null], "900 K": [-529, -332, -152, null]}}, "conductivity_over_relaxation_time_1e18_per_ohm_m_s": {"300 K": [0.065, 0.64, 6.1, null], "600 K": [0.063, 0.62, 5.9, null], "900 K": [0.06, 0.6, 5.8, null]}, "conductivity_over_relaxation_time_by_axis_1e18_per_ohm_m_s": {"a": {"300 K": [0.063, 0.62, 5.8, null], "600 K": [0.06, 0.6, 5.7, null], "900 K": [0.058, 0.58, 5.6, null]}, "b": {"300 K": [0.073, 0.73, 6.9, null], "600 K": [0.071, 0.71, 6.8, null], "900 K": [0.069, 0.68, 6.6, null]}, "c": {"300 K": [0.058, 0.58, 5.5, null], "600 K": [0.056, 0.56, 5.3, null], "900 K": [0.054, 0.54, 5.2, null]}}, "fermi_level_above_the_conduction_band_bottom_eV": {"300 K": [-0.05, 0.02, 0.17, null], "600 K": [-0.16, -0.03, 0.16, null], "900 K": [-0.28, -0.1, 0.14, null]}, "conductivity_mass_in_electron_masses": {"300 K": [0.44, 0.44, 0.46, null], "600 K": [0.45, 0.45, 0.47, null], "900 K": [0.47, 0.47, 0.49, null]}, "seebeck_mass_in_electron_masses": {"300 K": [0.43, 0.43, 0.44, null], "600 K": [0.43, 0.43, 0.44, null], "900 K": [0.44, 0.44, 0.45, null]}, "highest_power_factor_over_relaxation_time_1e10_W_per_m_K2_s": {"300 K": 2.7, "600 K": 7.5, "900 K": 14}, "doping_at_that_power_factor_per_cm3": {"300 K": 2e+19, "600 K": 7e+19, "900 K": 1e+20}, "seebeck_coefficient_at_that_power_factor_microvolt_per_K": {"300 K": -133, "600 K": -135, "900 K": -130}, "gap_of_these_bands_eV": 3.22}, "structure": {"cell": {"a": 12.43, "b": 4.177, "c": 9.222}, "sites": [["Sr", "4c", 0.0876, 0.25, 0.1171], ["Sr", "4c", 0.1703, 0.25, 0.5596], ["B", "4c", 0.3338, 0.25, 0.3285], ["N", "4c", 0.2856, 0.25, 0.199], ["N", "4c", 0.3773, 0.25, 0.4624], ["Cl", "4c", 0.4376, 0.25, 0.8549]], "relaxed_in": "r²SCAN", "starting_structure": "a measured one from the Crystallography Open Database"}, "ground_state": {"method": "r²SCAN", "program": "dft", "energy_above_hull_meV_per_atom": 0, "magnetic_order": "none"}, "notes_on_the_results": {"notes": ["The bands have a gap of 3.22 eV, against a gap of 3.22 eV without spin–orbit coupling.", "The sums count the calculated bands' states within 1.2 eV of the band edges, with BoltzTraP2's limit on the Fermi function's argument (fd._FD_XMAX) set to 60. For the second set, our script finds the mean squared velocity at each energy in bins of 0.005 meV, on up to eight randomly shifted k-meshes.", "BoltzTraP2 interpolated the bands from 531 k-points that symmetry leaves distinct, and misses further points near the edges by about 1 meV. The crystal's lattice planes lie up to 12.4 Å apart, so each k-point near a band edge was put on a line of 16 across the zone, at right angles to those planes. As a check, the sums were repeated with lines of half as many, and with a Fourier series that is smoother from one line to the next, each time with other random shifts. That changes the given tables of Seebeck coefficients and conductivities by 2% or less, with a coefficient's size taken as at least 86 μV/K and at most 500.", "A null Seebeck coefficient at one doping is where the Fermi level would lie over 0.5 eV beyond the gap, which wasn't calculated."]}, "run_times": {"this_property": ["r²SCAN+SOC single point with band energies, 3 runs (24 atoms, 20 k-points): from 31 s (bands at 24 k-points) to 89 s (bands at 97 k-points) on 16 vCPUs (AMD EPYC), summing to 2.6 min.", "r²SCAN+SOC single point with band energies, 2 runs (24 atoms, 20 k-points): 3.1 min (bands at 214 k-points) and 9.7 min (bands at 213 k-points) on 16 vCPUs (Intel Xeon).", "BoltzTraP2, band interpolation and Boltzmann transport, 3 runs (24 atoms, 12 bands): from 9 s (289 irreducible k-points) to 12 s (531 irreducible k-points) on 4 vCPUs (AMD EPYC), summing to 33 s.", "Together these used 4.1 vCPU-hours."]}}